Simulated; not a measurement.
{"formula": "Ba4RhSb", "space_group": "C2/c", "property": "plasma frequency and Fermi velocity", "method": {"name": "r²SCAN", "program": "The DFT code and BoltzTraP2 26.3.1", "known_error": "In our tests on 28 metals, its plasma frequencies missed the measured ones by 13% in the median and were mostly too high, most of all in the magnets Fe and FeSn, at 1.7 and 2.6 times the measured."}, "notes": ["BoltzTraP2 interpolated the bands from 897 irreducible k-points. The sums over the Fermi surface are at 300 K, without spin–orbit coupling. The plasma frequency is Drude's, unscreened. All electrons are taken to have one mean free path λ, which isn't calculated. Correlations that make electrons heavier are left out.", "These are the figures of the magnetic order that is given, and can change much with that order."], "caution": "The crystal's structure or ground state is in some doubt; see the notes after the results.", "values": {"plasma_frequency_eV": 1.56, "rms_fermi_velocity_1e5_m_per_s": 2.51, "resistivity_times_mean_free_path_1e-16_ohm_m2": 57.7, "lowest_plasma_frequency_eV": 1.22, "highest_plasma_frequency_eV": 2.06, "resistivity_times_mean_free_path_along_best_axis_1e-16_ohm_m2": 39.7, "resistivity_times_mean_free_path_along_worst_axis_1e-16_ohm_m2": 88.7, "spin_polarisation_of_current_percent": -26}, "structure": {"cell": {"a": 10.412, "b": 15.218, "c": 7.646, "beta": 123.95}, "sites": [["Ba", "8f", 0.1148, 0.1744, 0.0846], ["Ba", "8f", 0.2256, 0.4459, 0.2941], ["Rh", "4e", 0, 0.9966, 0.25], ["Sb", "4e", 0, 0.6331, 0.25]], "relaxed_in": "r²SCAN", "starting_structure": "a calculated one from the Alexandria database"}, "ground_state": {"method": "r²SCAN", "program": "dft", "energy_above_hull_meV_per_atom": 99, "magnetic_order": "ferromagnetic", "kind_of_order_is_decided_in_this_method": false}, "notes_on_the_results": {"notes": ["The plasma frequency is 2.06 eV at 10° from c, 1.27 at 10° from the normal to the bc plane and 1.22 along b, with a root mean square of 1.56.", "The resistivity times λ is 39.7 × 10⁻¹⁶ Ω m² at 12° from c, 64.4 at 12° from the normal to the bc plane and 88.7 along b, with a harmonic mean of 57.7.", "The mean plasma frequency is 0.95 eV for the majority spin and 1.24 eV for the minority spin, which add in squares. In these sums the two spins have 0.30 and 0.33 states per eV and atom, with root-mean-square velocities of 2.22 and 2.74 × 10⁵ m/s. With one relaxation time, the current's spin polarisation is 26%, in favour of the minority spin.", "The remaining notes are on the crystal's structure and ground state.", "The magnetic order is undecided, since no order with opposed spins was tried. DFT often gives a metal weak moments that the real one lacks, so this one's may not be real."]}, "run_times": {"this_property": ["r²SCAN single point with band energies, 8 runs (12 atoms, 192 k-points, spin-polarised): from 70 s (bands at 48 k-points) to 2.6 min (bands at 320 k-points) on 16 vCPUs, summing to 15 min.", "BoltzTraP2, band interpolation and Boltzmann transport, 4 runs (12 atoms, 13 bands): from 3 s (48 irreducible k-points) to 5 s (897 irreducible k-points) on 4 vCPUs (Intel Xeon), summing to 15 s.", "Together these used 3.9 vCPU-hours."]}}